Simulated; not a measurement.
{"property": "capture of carriers at a defect's level", "host": "zinc-blende GaP", "formula": "GaP", "space_group": "F-43m", "defect": "a vacancy of Ga", "symbol": "v_Ga", "level": "(-2/-3)", "series": ["Capture at the levels of v_Ga in zinc-blende GaP", "Capture at the (-2/-3) level of v_Ga in zinc-blende GaP, alone and with a neighbouring defect", "Capture at the (-2/-3) level of defects on a site of Ga in zinc-blende GaP", "Capture at the (-2/-3) level of a vacancy on a cation's site, in several hosts"], "method": "Every value is calculated by DFT, and not measured, in our plane-wave PAW DFT code. Each is under its method's name: the screened hybrid HSE06; DD-r²SCAN, which is r²SCAN with a share of 1/ε∞ = 0.107 of unscreened exact exchange; the middle-range hybrid HISS; or plain r²SCAN, whose gap is too narrow. The cell has 216 sites, on r²SCAN's lattice, with one mean-value k-point and smooth cutoffs centred on 300 eV (HSE06 and HISS) and 360 eV (DD-r²SCAN and r²SCAN). Each charge's start came from a search of many sites, shapes and spins in r²SCAN and HSE06, on an earlier build. HSE06 relaxed those starts. To find two states that a downhill path joins, one charge's structure is then given the other charge and relaxed. Each method relaxed both states at those spins, and followed each along the line through the minima, with closed shells kept unpolarised. Lower electronic states were searched for at both minima's structures, and not at the other points. The points take a looser SCF tolerance than the default, which moved a test's energy by under 0.2 meV. Where the carrier leaves its orbital on the defect, the difference of the two curves is extended as a straight line. Levels have Kumagai and Oba's correction (Phys. Rev. B 89, 195205), and count from that method's own band edges. The ions beyond the cell are added, as a second vibration that a point charge displaces, to the relaxation energies, Huang–Rhys factors, light, barriers and cross-sections. Cross-sections follow Alkauskas, Yan and Van de Walle (Phys. Rev. B 90, 075202), on each method's anharmonic curves. All take HSE06's electron–phonon coupling with the bands within 26 meV of the edge, uncorrected for the cell's charge, and a point charge's Sommerfeld factor at HSE06's harmonic mean mass. That analysis is by our own code. There is no spin–orbit coupling, dispersion term, vibrational entropy or narrowing of the gap by vibrations.", "lab_check": {"result": "This kind missed most of the marks that were set before it was compared with measurements. Only its levels passed. The figures are HSE06's, mostly for Si, Ge and GaN, and no gate oxide or silicon nitride was checked.", "levels": "Passed in HSE06 and DD-r²SCAN, and missed in the other two. 55 of 57 were found, and missed by 0.13 eV on average (10% of the gap), and by up to 0.67. DD-r²SCAN's missed by 0.13, HISS's by 0.18 and r²SCAN's by 0.28. Differences within a host missed by 0.14 eV, which is 90% of their mean size, though those over 0.2 eV had the right sign in 93% of pairs. The only three in oxides (Ga₂O₃ and ZnO) were all about 0.4 eV too shallow (34 to 71% of their depth). HSE06's gaps of GaN and AlN are 8% too narrow, and the other hybrids' 5 to 16% too wide. Oxides' gaps may be further off.", "relaxation_energies": "Missed. 20 were too large by 0.17 eV on average (53% of the measured mean), as an offset and not a factor, and the other hybrids' were larger still. In GaN about 0.07 eV of that comes from how the measured ones are defined. Changes within a host were good to 28%, and those over 0.1 eV had the right sign in 96% of pairs. Ten phonon energies were 37% too low, largely as they leave out the ions beyond the cell.", "light": "Missed. All 16 energies were too low, by 0.45 eV on average (17%; DD-r²SCAN's missed by 12% and HISS's by 11%) and by up to 1.3 in ZnO, though changes over 0.2 eV within a host all had the right sign. Ten widths in GaN were within 11% on average, but their order was unreliable.", "cross_sections": "Missed badly. 30 of 44 got a value. The 16 that release under three times their relaxation energy were off by a median factor of 10, and by up to 10⁵. The other 14 were off by a median factor of about 6,000, and by up to 10¹⁰ or more, nearly all too low, as were all 7 at attractive centres.", "barriers": "Missed. The cross-sections' own had a value for only 11, which missed by 0.02 eV on average, or as much as their size. Of the 16 classical barriers on the curves, 8 were under 0.1 eV, and the rest were 0.12 to 2.3 eV. So a high barrier or a small cross-section here doesn't show that the real capture is slow."}, "known_error": "A random sample, of 69 levels of 25 defects, was repeated in HSE06 in a cell about twice as large, at one k-point. In gaps over 2 eV the levels moved by 0.3% of the gap on average, the relaxation energies by 1.5% of their mean and the barriers by 5% of theirs. In narrower gaps those were 1.3%, 7% and 27%, the last mostly in a few cases. Cross-sections typically moved under twofold, but at worst by over 10⁵ (in Ge). By the later, fuller set of those repeats, about one in nine distances between the minima, and one in seven Huang–Rhys factors, moved by 10% or more. Searching 26 crossings in all coordinates changed their barriers by about 20% of their mean, and lowered 5 by over 0.1 eV. In a small cell, VASP's HSE06 repeated 172 sums of the two relaxation energies to 0.3% of their mean in the wider gaps, and to 0.5% in the narrower. In one more it ended in another electronic state, and was 55% higher. A barrier that rests on an extended curve is rough. Searching 61 defects again, with three times the random moves, found a lower state at 7 of their 183 stable charges (4%).", "definitions": "Q is the mass-weighted distance along the straight line from the higher charge's minimum (x = 0) to the lower's (x = 1). A charge's relaxation energy is its energy at the other's structure above its own minimum. Its phonon energy is from the cell's curvature along Q about that minimum, and its Huang–Rhys factor counts the phonons in its relaxation. A barrier on the curves is the least classical energy at which the two states meet, with the carrier at its band's edge. Tunnelling or a crossing off the line can make a real activation energy far lower, and a repulsive centre's field adds to it. Marcus's is (released − λ)²/4λ, for the mean relaxation energy λ, where the two are within twofold. A capture is inverted if it releases more than the final charge's relaxation energy. Light's energies are vertical ones, between the level and that band's edge. They're given where they lie in the gap and both charges keep the carrier on the defect, and don't show that it glows. A width is at half height, for a Gaussian. It takes one vibration along the line for all those in the cell, and so is narrower than they would give wherever soft and stiff ones both take part. A cross-section is for direct capture by many phonons alone, into one final structure, and is the coefficient over √(3kT/m), with the density-of-states mass. It leaves out capture through excited or hydrogen-like states, other vibrations, Auger capture and light, so a real one can be far larger. The carrier is taken to be in its band, though many oxides trap holes by themselves. A host's atom between the sites, with an empty site beside it, has sometimes just swung aside by about 1 Å, with its bonds whole. A small v is a vacancy.", "notes_with_values_in_HSE06_unless_they_name_another_method": ["Some of these results are doubtful; see the notes after them."], "band_gap_eV": {"HSE06": 2.26, "DD-r²SCAN": 2.35, "HISS": 2.54, "r²SCAN": 1.85}, "level_above_valence_band_eV": {"HSE06": 1.12, "DD-r²SCAN": 1.19, "HISS": 1.41, "r²SCAN": 0.91}, "distance_between_the_minima_u½Å": {"HSE06": 2.69, "DD-r²SCAN": 2.66, "HISS": 2.88, "r²SCAN": 2.23}, "longest_move_of_an_atom_Å": {"HSE06": 0.23, "DD-r²SCAN": 0.23, "HISS": 0.27, "r²SCAN": 0.17}, "part_of_each_relaxation_energy_from_ions_beyond_the_cell_eV": 0.02, "states": [{"charge": -2, "net_spin_μB": 1, "structure_in_HSE06": "A 4-fold site of Ga is empty.", "relaxation_energy_eV": {"HSE06": 0.22, "DD-r²SCAN": 0.21, "HISS": 0.31, "r²SCAN": 0.14}, "phonon_energy_meV": {"HSE06": 16, "DD-r²SCAN": 16, "HISS": 18, "r²SCAN": 15}, "Huang_Rhys_factor": {"HSE06": 13.0, "DD-r²SCAN": 12.0, "HISS": 16.0, "r²SCAN": 8.2}}, {"charge": -3, "net_spin_μB": 0, "structure_in_HSE06": "A 4-fold site of Ga is empty.", "relaxation_energy_eV": {"HSE06": 0.29, "DD-r²SCAN": 0.3, "HISS": 0.36, "r²SCAN": 0.21}, "phonon_energy_meV": {"HSE06": 18, "DD-r²SCAN": 18, "HISS": 19, "r²SCAN": 18}, "Huang_Rhys_factor": {"HSE06": 16.0, "DD-r²SCAN": 16.0, "HISS": 19.0, "r²SCAN": 11.0}}], "electron_capture": {"reaction": "v_Ga(-2) + e⁻ → v_Ga(-3)", "centre": "repulsive", "energy_released_eV": {"HSE06": 1.14, "DD-r²SCAN": 1.16, "HISS": 1.14, "r²SCAN": 0.93}, "barrier_rests_on_an_extended_curve_in": "HSE06, DD-r²SCAN, HISS and r²SCAN", "Marcus's_barrier_eV": {"HSE06": 0.77, "DD-r²SCAN": 0.81, "HISS": 0.48, "r²SCAN": 0.83}, "emitted_light_eV": {"HSE06": 0.84, "DD-r²SCAN": 0.87, "HISS": 0.77, "r²SCAN": 0.73}, "its_width_at_0_K_eV": {"HSE06": 0.19, "DD-r²SCAN": 0.19, "HISS": 0.2, "r²SCAN": 0.17}, "absorbed_light_that_frees_the_carrier_eV": {"HSE06": 1.35, "DD-r²SCAN": 1.38, "HISS": 1.44, "r²SCAN": 1.08}, "doubts_on_the_cross_section": "In HSE06 the capture releases over three times its relaxation energy, where one vibration gives far too little, and other routes usually take over.", "direct_multiphonon_cross_section_at_300_K_cm²": {"HSE06": "under 1e-24", "DD-r²SCAN": "under 1e-24", "HISS": 4.8e-24, "r²SCAN": 3e-24}, "in_HSE06": {"coupling_eV_per_u½Å": 0.0058, "coupling_taken_at": "v_Ga(-3)", "Sommerfeld_factor_at_300_K": 0.0011}}, "hole_capture": {"reaction": "v_Ga(-3) + h⁺ → v_Ga(-2)", "centre": "attractive", "energy_released_eV": {"HSE06": 1.12, "DD-r²SCAN": 1.19, "HISS": 1.41, "r²SCAN": 0.91}, "barrier_rests_on_an_extended_curve_in": "HSE06, DD-r²SCAN, HISS and r²SCAN", "barrier_on_the_curves_eV": {"r²SCAN": "0.9 to over 2.5, by where the extension begins"}, "Marcus's_barrier_eV": {"HSE06": 0.74, "DD-r²SCAN": 0.86, "HISS": 0.86, "r²SCAN": 0.78}, "emitted_light_eV": {"HSE06": 0.91, "DD-r²SCAN": 0.98, "HISS": 1.1, "r²SCAN": 0.77}, "its_width_at_0_K_eV": {"HSE06": 0.13, "DD-r²SCAN": 0.13, "HISS": 0.16}, "absorbed_light_that_frees_the_carrier_eV": {"HSE06": 1.41, "DD-r²SCAN": 1.49, "HISS": 1.77, "r²SCAN": 1.12}, "doubts_on_the_cross_section": "In HSE06 the capture releases over three times its relaxation energy, where one vibration gives far too little, and other routes usually take over. An attractive centre often captures much faster through its hydrogen-like states.", "direct_multiphonon_cross_section_at_300_K_cm²": {"HSE06": "under 1e-24", "DD-r²SCAN": "under 1e-24", "HISS": "under 1e-24"}, "in_HSE06": {"coupling_eV_per_u½Å": 0.027, "coupling_taken_at": "v_Ga(-2)", "Sommerfeld_factor_at_300_K": 20.0}}, "agreement_between_methods": {"the_level_lies": {"in the gap's lower half": "HSE06 and r²SCAN", "in the gap's upper half": "DD-r²SCAN and HISS"}, "the_lower_barrier_on_the_curves_is": {"the electron's": "HSE06, DD-r²SCAN and HISS"}, "the_electron's_capture_is": {"inverted": "HSE06, DD-r²SCAN, HISS and r²SCAN"}, "the_hole's_capture_is": {"inverted": "HSE06, DD-r²SCAN, HISS and r²SCAN"}, "range_of_λ_among_the_hybrids_as_percent_of_its_mean": 29}, "atoms_in_HSE06": {"orbital_that_takes_the_carrier": "By Löwdin's projections at x = 0.5 and one k-point, which can make like atoms differ, it has 49% on P4 (mostly p), and 9% on the half of the atoms that is furthest from the defect.", "bonds_and_near_distances_that_change_most_Å_from_-2_to_-3": ["P4–P1 3.653 → 3.476", "P3–P4 3.650 → 3.496", "P2–P4 3.649 → 3.496", "Ga1–P4 2.353 → 2.315", "P4–Ga2 2.353 → 2.315", "Ga3–P4 2.350 → 2.316", "Ga2–P7 2.356 → 2.390", "Ga1–P6 2.356 → 2.390", "Ga3–P5 2.357 → 2.390"], "shortest_distances_between_a_vacancy's_neighbours_Å": ["P–P 3.50 → 3.47 (3.86 in the perfect crystal)", "P–P 3.50 → 3.47 (3.86 in the perfect crystal)", "P–P 3.52 → 3.49 (3.86 in the perfect crystal)", "P–P 3.65 → 3.48 (3.86 in the perfect crystal)", "P–P 3.65 → 3.50 (3.86 in the perfect crystal)", "P–P 3.65 → 3.50 (3.86 in the perfect crystal)"], "columns": "atom | place at x = 0, in Å from the defect's middle | move to x = 1, in Å | moments at x = 0 and 1, in μB | Bader charges likewise", "nearest_atoms": ["P1 | -1.26 1.21 -1.21 | 0.03 0.01 -0.01 | 0.02 0.00 | -0.83 -0.81", "P2 | 1.21 -1.27 -1.22 | 0.02 0.04 -0.02 | 0.04 0.00 | -0.83 -0.81", "P3 | 1.21 1.22 1.27 | 0.02 0.02 -0.04 | 0.04 0.00 | -0.83 -0.81", "Ga1 | -2.70 0.04 2.70 | 0.04 -0.12 -0.04 | 0.03 0.00 | 0.96 0.93", "Ga2 | -2.70 -2.70 -0.04 | 0.04 0.04 0.12 | 0.03 0.00 | 0.96 0.93", "Ga3 | 0.04 -2.70 2.70 | -0.12 0.05 -0.05 | 0.03 0.00 | 0.96 0.93", "P5 | 1.38 -4.08 1.34 | -0.03 0.03 0.01 | 0.00 0.00 | -0.97 -0.98", "P6 | -1.34 1.39 4.08 | -0.01 -0.03 -0.02 | 0.00 0.00 | -0.97 -0.98", "P7 | -1.34 -4.08 -1.39 | -0.01 0.02 0.03 | 0.00 0.00 | -0.97 -0.98"]}, "curves_in_HSE06": {"columns": "x | Q in u½Å | the cell's energy in eV above its own minimum, of v_Ga(-2) | of v_Ga(-3). Brackets mark a point that the curve leaves out, as one charge's electrons are changing their state there or before it, and a dash one that wasn't obtained.", "points": ["-3.23 | -8.71 | 2.588 | (3.878)", "-2.37 | -6.39 | 1.395 | (2.673)", "-1.58 | -4.26 | 0.611 | (1.683)", "-0.82 | -2.20 | 0.157 | 0.871", "0.00 | 0.00 | 0.000 | 0.268", "0.25 | 0.67 | 0.013 | 0.151", "0.50 | 1.35 | 0.052 | 0.067", "0.75 | 2.02 | 0.112 | 0.017", "1.00 | 2.69 | 0.191 | 0.000", "1.72 | 4.63 | (0.348) | 0.139", "2.50 | 6.72 | – | 0.597", "3.30 | 8.87 | – | 1.391", "4.17 | 11.21 | – | 2.569"]}, "host_crystal": {"primitive_cell_Å": ["2.7260 -2.7260 0.0000", "-2.7260 0.0000 -2.7260", "2.7260 2.7260 0.0000"], "supercell_matrix": [[-3, -6, -3], [-3, 0, 3], [-3, 0, -3]], "nearest_image_Å": 16.4, "means_over_directions_in_r²SCAN": {"optical_permittivity": 9.38, "static_permittivity": 11.4, "mean_longitudinal_optical_phonon_meV": 49}, "masses_of_one_band_and_valley_in_HSE06": {"electron": {"density_of_states": 0.38, "harmonic_mean": 0.3}, "hole": {"density_of_states": 0.66, "harmonic_mean": 0.23}}}, "notes_on_the_results": {"notes_with_values_in_HSE06_unless_they_name_another_method": ["In r²SCAN the range of the hole's barrier includes an extension from a point at which two orbitals seem to mix, which tends to be too high.", "In r²SCAN the curves leave out one or more points at or between the minima, from where the energy or slope breaks from their trend, so barriers beyond that are less sure.", "In this host bonds that should be equal can come out slightly unequal. "]}, "run_times": ["HSE06 relaxation and search for lower electronic states in our DFT code, 3 runs (215 atoms): 22 to 31 s each on one H100.", "HSE06 in our DFT code: both charges' relaxations, the points of both curves, and the searches for lower electronic states (215 atoms): 249 s on one H100.", "HSE06 relaxation of the perfect supercell, and band edges in the primitive cell, in our DFT code (216 atoms): 12 s on one H100.", "HSE06 electron–phonon couplings with the band edges in our DFT code (215 atoms): 236 s on one H100.", "DD-r²SCAN in our DFT code: both charges' relaxations, the points of both curves, and the searches for lower electronic states (215 atoms): 300 s on one H100.", "DD-r²SCAN relaxation of the perfect supercell, and band edges in the primitive cell, in our DFT code (216 atoms): 23 s on one H200.", "HISS in our DFT code: both charges' relaxations, the points of both curves, and the searches for lower electronic states (215 atoms): 261 s on one H100.", "HISS relaxation of the perfect supercell, and band edges in the primitive cell, in our DFT code (216 atoms): 26 s on one H100.", "r²SCAN in our DFT code: both charges' relaxations, the points of both curves, and the searches for lower electronic states (215 atoms): 1,667 s on 32 vCPUs (AMD EPYC 9755).", "r²SCAN relaxation of the perfect supercell, and band edges in the primitive cell, in our DFT code (216 atoms): 112 s on 32 vCPUs (Intel Xeon)."]}